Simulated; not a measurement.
{"formula": "CuRhF5", "space_group": "C2/c", "property": "effective masses", "method": {"name": "r²SCAN+rVV10 without spin–orbit coupling or phonons, as the bare bands' conductivity masses, averaged over each edge's carriers at 300 K", "program": "The DFT code and BoltzTraP2 26.3.1"}, "notes": ["A carrier's mass is the harmonic mean over directions.", "The distance to the next band is the least at one k-point, among the states within 0.1 eV of the edge.", "The masses are averaged over magnetic domains.", "The moments are held in their order, which a real crystal may have lost at 300 K. Another order, even of nearly the same energy, can halve or double a heavy mass.", "Values are capped at 50 mₑ. A heavier mass is only rough, and the interpolation's noise can make it far too light.", "The remaining notes are on the crystal's structure and ground state.", "Without a U, the gap in r²SCAN+rVV10 of a compound with moments on an open d shell can be several times too narrow.", "r²SCAN+rVV10 can choose the wrong magnetic order, or give one to a crystal that really has none."], "caution": "Some of these results are doubtful; see the notes after them.", "values": {"electron_mass_mₑ": 36, "electron_masses_by_direction_mₑ": {"at 2° from c": 15, "along b": "over 50", "at 2° from the normal to the bc plane": "over 50"}, "electron_mass_within_layers_mₑ": 28, "electron_density_of_states_mass_mₑ": 17, "effective_density_of_conduction_states_at_300_K_per_cm3": 1.8e+21, "distance_to_the_next_conduction_band_of_its_spin_eV": 0.0, "hole_mass_mₑ": 5.0, "hole_masses_by_direction_mₑ": {"along c": 1.8, "normal to the bc plane": 21, "along b": "over 50"}, "hole_mass_within_layers_mₑ": 3.3, "hole_density_of_states_mass_mₑ": 12, "effective_density_of_valence_states_at_300_K_per_cm3": 9.9e+20, "distance_to_the_next_valence_band_of_its_spin_eV": 0.01}, "structure": {"cell": {"a": 5.662, "b": 8.948, "c": 7.121, "beta": 105.27}, "sites": [["Cu", "4e", 0, 0.4633, 0.25], ["Rh", "4a", 0, 0, 0], ["F", "4e", 0, 0.0952, 0.25], ["F", "8f", 0.1728, 0.4035, 0.952], ["F", "8f", 0.2204, 0.1583, 0.6419]], "relaxed_in": "r²SCAN+rVV10", "starting_structure": "a calculated one from the Alexandria database"}, "ground_state": {"method": "r²SCAN+rVV10", "program": "dft", "energy_above_hull_meV_per_atom": 135, "magnetic_order": "antiferromagnetic", "kind_of_order_is_decided_in_this_method": false}, "notes_on_the_results": {"notes": ["Electrons: 14.6 mₑ at 2° from c, 90 along b and 220 at 2° from the normal to the bc plane, with a harmonic mean of 35.8. Within the layers the mass runs from 14.6 mₑ at 2° from c to 220 at 2° from the normal to the bc plane, with a harmonic mean of 27.5, or 22.7 with the heavier counted as 50. Their density-of-states mass, with all bands and valleys, is 17.4 mₑ. At the edge's own wavevector, the next band of its spin lies 0.12 eV higher. Among the states within 0.1 eV of the edge, that vertical distance falls to zero.", "Holes: 1.82 mₑ along c, 20.6 normal to the bc plane and 170 along b, with a harmonic mean of 4.96. Within the layers the mass runs from 1.82 mₑ along c to 20.6 normal to the bc plane, with a harmonic mean of 3.34. Their density-of-states mass, with all bands and valleys, is 11.6 mₑ. At the edge's own wavevector, the next band of its spin lies 0.10 eV lower. Among the states within 0.1 eV of the edge, that vertical distance falls to about 0.01 eV.", "The gap of these bands, 0.72 eV, is well under HSE06's, 3.35, but HSE06 can overstate the gaps of such compounds, so either may be the nearer.", "The magnetic cell is twice as large as the crystal's primitive cell. That folds the bands, so the next band can be the same one, brought from another wavevector.", "The remaining notes are on the crystal's structure and ground state.", "The magnetic order is undecided, since the lowest states are too close to rank with confidence.", "The gap depends on the order: in r²SCAN+rVV10 and on the same k-points, another state, with a net moment of 1.0 μB per formula unit, has a gap that is 0.05 eV narrower."], "on_the_method": {"known_error": "We have no test on magnets or on bands as narrow as its electrons' and holes', whose masses depend strongly on the functional, and whose real carriers often hop as small polarons."}}, "run_times": {"this_property": ["r²SCAN+rVV10 single point with band energies, 5 runs (28 atoms, 120 k-points, spin-polarised): from 54 s (bands at 82 k-points) to 2.6 min (bands at 320 k-points) on 16 vCPUs (AMD EPYC), summing to 9.2 min.", "BoltzTraP2, band interpolation and Boltzmann transport (28 atoms, 24 bands, 343 irreducible k-points): 6 s on 4 vCPUs (AMD EPYC).", "Together these used 2.4 vCPU-hours."]}}